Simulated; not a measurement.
{"formula": "Na2Be4(B2O5)(BO3)2", "space_group": "P1", "property": "relaxed structure and ground state", "method": {"name": "r²SCAN+rVV10", "program": "dft", "in_general": "The crystal is relaxed with density functional theory in a plane-wave PAW code, using r²SCAN+rVV10, with spin. That is r²SCAN, a meta-GGA functional, with the nonlocal rVV10 term for dispersion forces. DFT starts from a learned potential's guess (PET-MAD or PET-OMat) where that lies near the starting structure, and from the starting structure too where the guess goes far. A few collinear magnetic orders are tried wherever a moment survives, and the relaxation keeps the starting symmetry unless such an order lowers it. All this is at 0 K, for perfectly ordered crystals, without zero-point energy, spin–orbit coupling or a Hubbard U."}, "values": {"volume_Å3_per_atom": 9.45, "density_g_per_cm3": 2.52, "formation_energy_eV_per_atom": -2.726, "cohesive_energy_eV_per_atom": 6.27, "band_gap_eV": 5.58, "least_direct_gap_eV": 5.58, "magnetic_order": "none"}, "structure": {"cell": {"a": 8.825, "b": 12.637, "c": 15.195, "alpha": 90, "beta": 89.99, "gamma": 69.46}, "sites": [["Na", "1a", 0, 0, 0], ["Na", "1a", 0.0091, 0.4991, 0.6641], ["Na", "1a", 0.0236, 0.4329, 0.2063], ["Na", "1a", 0.0273, 0.9538, 0.5332], ["Na", "1a", 0.1121, 0.5475, 0.9005], ["Na", "1a", 0.1233, 0.9866, 0.7626], ["Na", "1a", 0.1292, 0.4681, 0.4376], ["Na", "1a", 0.1844, 0.9087, 0.2998], ["Na", "1a", 0.4746, 0.0324, 0.7984], ["Na", "1a", 0.5251, 0.4857, 0.9374], ["Na", "1a", 0.5255, 0.9668, 0.2624], ["Na", "1a", 0.528, 0.4143, 0.4021], ["Na", "1a", 0.6229, 0.0016, 0.0391], ["Na", "1a", 0.6275, 0.5159, 0.7025], ["Na", "1a", 0.6472, 0.961, 0.5083], ["Na", "1a", 0.6546, 0.441, 0.1609], ["Be", "1a", 0.0334, 0.7967, 0.887], ["Be", "1a", 0.0352, 0.2651, 0.0614], ["Be", "1a", 0.0445, 0.2743, 0.5513], ["Be", "1a", 0.0644, 0.7384, 0.3932], ["Be", "1a", 0.0975, 0.1899, 0.8895], ["Be", "1a", 0.1021, 0.6902, 0.0552], ["Be", "1a", 0.107, 0.1503, 0.3973], ["Be", "1a", 0.1121, 0.6587, 0.5625], ["Be", "1a", 0.2877, 0.3016, 0.8061], ["Be", "1a", 0.2999, 0.7788, 0.6366], ["Be", "1a", 0.309, 0.2543, 0.3091], ["Be", "1a", 0.3142, 0.772, 0.1466], ["Be", "1a", 0.3313, 0.1831, 0.6462], ["Be", "1a", 0.3335, 0.7033, 0.809], ["Be", "1a", 0.3337, 0.1796, 0.1372], ["Be", "1a", 0.3606, 0.6501, 0.3022], ["Be", "1a", 0.5326, 0.2827, 0.0626], ["Be", "1a", 0.5392, 0.7928, 0.8981], ["Be", "1a", 0.5462, 0.2534, 0.5552], ["Be", "1a", 0.5509, 0.7559, 0.3899], ["Be", "1a", 0.5892, 0.1934, 0.8956], ["Be", "1a", 0.6059, 0.6705, 0.0519], ["Be", "1a", 0.6105, 0.679, 0.5615], ["Be", "1a", 0.619, 0.1459, 0.3877], ["Be", "1a", 0.7902, 0.295, 0.8115], ["Be", "1a", 0.8065, 0.7634, 0.1479], ["Be", "1a", 0.8072, 0.7877, 0.6379], ["Be", "1a", 0.8162, 0.2523, 0.3063], ["Be", "1a", 0.8276, 0.6997, 0.8051], ["Be", "1a", 0.8346, 0.166, 0.1385], ["Be", "1a", 0.8358, 0.1913, 0.6476], ["Be", "1a", 0.8557, 0.6539, 0.3129], ["B", "1a", 0.0603, 0.242, 0.7241], ["B", "1a", 0.0714, 0.7267, 0.725], ["B", "1a", 0.0788, 0.1944, 0.2257], ["B", "1a", 0.0833, 0.7089, 0.2247], ["B", "1a", 0.3013, 0.2498, 0.9746], ["B", "1a", 0.3039, 0.4851, 0.0917], ["B", "1a", 0.3109, 0.7492, 0.9766], ["B", "1a", 0.3163, 0.9886, 0.9404], ["B", "1a", 0.3189, 0.4591, 0.2591], ["B", "1a", 0.3212, 0.9735, 0.1094], ["B", "1a", 0.3293, 0.98, 0.6084], ["B", "1a", 0.3317, 0.2029, 0.4747], ["B", "1a", 0.335, 0.705, 0.4753], ["B", "1a", 0.3403, 0.9581, 0.44], ["B", "1a", 0.3469, 0.4911, 0.7632], ["B", "1a", 0.3516, 0.4585, 0.5932], ["B", "1a", 0.563, 0.7509, 0.7247], ["B", "1a", 0.5654, 0.2323, 0.7266], ["B", "1a", 0.574, 0.2069, 0.2242], ["B", "1a", 0.5906, 0.6928, 0.2234], ["B", "1a", 0.7991, -0.0043, 0.8493], ["B", "1a", 0.8079, 0.2392, 0.9758], ["B", "1a", 0.8157, 0.7422, 0.9756], ["B", "1a", 0.8168, 0.4734, 0.5177], ["B", "1a", 0.8187, 0.2201, 0.4746], ["B", "1a", 0.82, 0.9893, 0.6818], ["B", "1a", 0.8214, 0.4552, 0.3527], ["B", "1a", 0.8261, 0.7207, 0.474], ["B", "1a", 0.835, 0.963, 0.1823], ["B", "1a", 0.84, 0.4915, 0.8485], ["B", "1a", 0.8438, 0.4715, 0.0164], ["B", "1a", 0.8696, 0.9469, 0.3509], ["O", "1a", 0.004, 0.7138, 0.1469], ["O", "1a", 0.0122, 0.1757, 0.3028], ["O", "1a", 0.0165, 0.6895, 0.302], ["O", "1a", 0.1855, 0.0191, 0.4179], ["O", "1a", 0.202, 0.5281, 0.5695], ["O", "1a", 0.2059, 0.2584, 0.7234], ["O", "1a", 0.2072, 0.5615, 0.0349], ["O", "1a", 0.2123, 0.7489, 0.7236], ["O", "1a", 0.2143, 0.0607, 0.8821], ["O", "1a", 0.2159, 0.2231, 0.2249], ["O", "1a", 0.2172, 0.2663, 0.8973], ["O", "1a", 0.2274, 0.2411, 0.0521], ["O", "1a", 0.2297, 0.7251, 0.2275], ["O", "1a", 0.229, 0.7605, 0.8979], ["O", "1a", 0.2298, 0.7586, 0.0546], ["O", "1a", 0.2436, 0.7241, 0.5509], ["O", "1a", 0.2445, 0.2248, 0.5512], ["O", "1a", 0.2445, 0.4762, 0.1764], ["O", "1a", 0.2487, 0.209, 0.397], ["O", "1a", 0.2474, 0.9112, 0.6308], ["O", "1a", 0.2586, 0.4322, 0.7972], ["O", "1a", 0.2576, 0.9781, 0.0242], ["O", "1a", 0.2641, 0.6911, 0.3977], ["O", "1a", 0.2889, 0.3849, 0.3157], ["O", "1a", 0.3055, 0.8974, 0.1678], ["O", "1a", 0.3529, 0.0547, 0.6656], ["O", "1a", 0.3863, 0.569, 0.8115], ["O", "1a", 0.3966, 0.047, 0.1312], ["O", "1a", 0.3967, 0.9707, 0.5238], ["O", "1a", 0.4098, 0.4681, 0.6778], ["O", "1a", 0.4136, 0.5191, 0.2827], ["O", "1a", 0.4454, 0.8878, 0.3817], ["O", "1a", 0.4476, 0.382, 0.5363], ["O", "1a", 0.4557, 0.4153, 0.0694], ["O", "1a", 0.4627, 0.2364, 0.9764], ["O", "1a", 0.4699, 0.9243, 0.9179], ["O", "1a", 0.4745, 0.7254, 0.9736], ["O", "1a", 0.4812, 0.7554, 0.8023], ["O", "1a", 0.4867, 0.227, 0.8042], ["O", "1a", 0.4906, 0.7034, 0.4764], ["O", "1a", 0.4897, 0.2196, 0.1474], ["O", "1a", 0.497, 0.1785, 0.4752], ["O", "1a", 0.4995, 0.2114, 0.6496], ["O", "1a", 0.4993, 0.7228, 0.6493], ["O", "1a", 0.507, 0.1828, 0.2995], ["O", "1a", 0.5106, 0.6922, 0.1462], ["O", "1a", 0.5153, 0.6917, 0.3022], ["O", "1a", 0.6909, 0.5397, 0.0357], ["O", "1a", 0.6945, 0.0625, 0.909], ["O", "1a", 0.7057, 0.256, 0.7263], ["O", "1a", 0.7087, 0.7669, 0.7236], ["O", "1a", 0.7222, 0.2191, 0.2246], ["O", "1a", 0.7183, 0.2598, 0.9004], ["O", "1a", 0.725, 0.0159, 0.3829], ["O", "1a", 0.7267, 0.5517, 0.5754], ["O", "1a", 0.7317, 0.2414, 0.0547], ["O", "1a", 0.7343, 0.7525, 0.5491], ["O", "1a", 0.7361, 0.2243, 0.3964], ["O", "1a", 0.7361, 0.7474, 0.8975], ["O", "1a", 0.7407, 0.2223, 0.5525], ["O", "1a", 0.74, 0.736, 0.0529], ["O", "1a", 0.7452, 0.6942, 0.2235], ["O", "1a", 0.7424, -0.0021, 0.7633], ["O", "1a", 0.7474, 0.7259, 0.3957], ["O", "1a", 0.7459, 0.8963, 0.166], ["O", "1a", 0.7506, 0.4608, 0.4359], ["O", "1a", 0.7565, 0.4258, 0.8212], ["O", "1a", 0.7996, 0.3817, 0.2929], ["O", "1a", 0.8116, 0.9108, 0.6233], ["O", "1a", 0.8474, 0.0387, 0.1216], ["O", "1a", 0.8656, 0.5679, 0.7929], ["O", "1a", 0.9023, 0.0589, 0.6626], ["O", "1a", 0.9077, 0.4804, 0.9332], ["O", "1a", 0.9081, 0.5223, 0.3328], ["O", "1a", 0.9131, 0.9553, 0.2631], ["O", "1a", 0.9319, 0.3945, 0.0758], ["O", "1a", 0.9528, 0.9282, 0.8707], ["O", "1a", 0.9714, 0.4067, 0.5369], ["O", "1a", 0.9707, 0.7443, 0.9746], ["O", "1a", 0.9725, 0.214, 0.9743], ["O", "1a", 0.9774, 0.2106, 0.4743], ["O", "1a", 0.9829, 0.8715, 0.4022], ["O", "1a", 0.9832, 0.2408, 0.6464], ["O", "1a", 0.9887, 0.2271, 0.8013], ["O", "1a", 0.9924, 0.6844, 0.4758], ["O", "1a", 0.9968, 0.7261, 0.8039], ["O", "1a", 1.0012, 0.7046, 0.65], ["O", "1a", 1.004, 0.1922, 0.1469]], "relaxed_in": "r²SCAN+rVV10", "starting_structure": "a measured one from the Crystallography Open Database", "before_relaxation": {"space_group": "P1", "cell": {"a": 8.844, "b": 12.735, "c": 15.25, "alpha": 89.93, "beta": 89.99, "gamma": 69.72}, "sites": [["Na", "1a", 0, 0, 0], ["Na", "1a", 0.0025, 0.5098, 0.6592], ["Na", "1a", 0.0174, 0.4469, 0.1992], ["Na", "1a", 0.0224, 0.9625, 0.5289], ["Na", "1a", 0.1113, 0.5504, 0.8976], ["Na", "1a", 0.1203, 0.9934, 0.7582], ["Na", "1a", 0.124, 0.4772, 0.4324], ["Na", "1a", 0.1764, 0.9208, 0.2933], ["Na", "1a", 0.472, 0.0388, 0.7917], ["Na", "1a", 0.5167, 0.4963, 0.934], ["Na", "1a", 0.5195, 0.9737, 0.256], ["Na", "1a", 0.5231, 0.4264, 0.3996], ["Na", "1a", 0.6191, 0.0129, 0.0351], ["Na", "1a", 0.6266, 0.5157, 0.694], ["Na", "1a", 0.6404, 0.9753, 0.5073], ["Na", "1a", 0.6527, 0.4481, 0.1559], ["Be", "1a", 0.0294, 0.8028, 0.8827], ["Be", "1a", 0.0321, 0.2748, 0.0568], ["Be", "1a", 0.0405, 0.2827, 0.5473], ["Be", "1a", 0.0571, 0.751, 0.3886], ["Be", "1a", 0.0942, 0.1981, 0.8851], ["Be", "1a", 0.1, 0.6957, 0.051], ["Be", "1a", 0.1042, 0.1602, 0.3929], ["Be", "1a", 0.1083, 0.6684, 0.5578], ["Be", "1a", 0.2859, 0.3081, 0.802], ["Be", "1a", 0.2971, 0.7875, 0.6321], ["Be", "1a", 0.3056, 0.2641, 0.3047], ["Be", "1a", 0.3092, 0.7814, 0.1414], ["Be", "1a", 0.3294, 0.1906, 0.6412], ["Be", "1a", 0.3289, 0.7095, 0.8042], ["Be", "1a", 0.3299, 0.1873, 0.1324], ["Be", "1a", 0.3536, 0.662, 0.2982], ["Be", "1a", 0.5298, 0.2902, 0.0581], ["Be", "1a", 0.5354, 0.7984, 0.8928], ["Be", "1a", 0.5425, 0.2648, 0.5514], ["Be", "1a", 0.5459, 0.7662, 0.3854], ["Be", "1a", 0.5873, 0.201, 0.8906], ["Be", "1a", 0.6022, 0.6788, 0.0479], ["Be", "1a", 0.6065, 0.6871, 0.557], ["Be", "1a", 0.6148, 0.1574, 0.3841], ["Be", "1a", 0.7879, 0.3041, 0.8077], ["Be", "1a", 0.8017, 0.7743, 0.1429], ["Be", "1a", 0.8032, 0.7953, 0.6339], ["Be", "1a", 0.8116, 0.2641, 0.302], ["Be", "1a", 0.8241, 0.706, 0.8007], ["Be", "1a", 0.8313, 0.1758, 0.1346], ["Be", "1a", 0.8325, 0.1986, 0.643], ["Be", "1a", 0.8495, 0.6652, 0.3087], ["B", "1a", 0.0581, 0.2491, 0.7201], ["B", "1a", 0.0668, 0.736, 0.7201], ["B", "1a", 0.0751, 0.2052, 0.2217], ["B", "1a", 0.0776, 0.719, 0.2201], ["B", "1a", 0.2983, 0.2576, 0.9704], ["B", "1a", 0.3018, 0.4925, 0.0885], ["B", "1a", 0.3069, 0.7564, 0.9718], ["B", "1a", 0.3118, 0.9954, 0.9335], ["B", "1a", 0.3141, 0.4692, 0.2566], ["B", "1a", 0.3169, 0.982, 0.1032], ["B", "1a", 0.3259, 0.9886, 0.6025], ["B", "1a", 0.3265, 0.2142, 0.4708], ["B", "1a", 0.3291, 0.7163, 0.4704], ["B", "1a", 0.3363, 0.9676, 0.4331], ["B", "1a", 0.3386, 0.4991, 0.7599], ["B", "1a", 0.3451, 0.4696, 0.5889], ["B", "1a", 0.56, 0.7553, 0.7199], ["B", "1a", 0.5625, 0.241, 0.722], ["B", "1a", 0.5708, 0.2164, 0.22], ["B", "1a", 0.585, 0.7037, 0.2192], ["B", "1a", 0.7959, 0.003, 0.8471], ["B", "1a", 0.8056, 0.2468, 0.9714], ["B", "1a", 0.8122, 0.749, 0.9709], ["B", "1a", 0.8126, 0.482, 0.5125], ["B", "1a", 0.8151, 0.2298, 0.4704], ["B", "1a", 0.8161, 0.9964, 0.678], ["B", "1a", 0.8167, 0.4661, 0.3471], ["B", "1a", 0.8209, 0.7303, 0.4698], ["B", "1a", 0.83, 0.973, 0.179], ["B", "1a", 0.8353, 0.499, 0.8435], ["B", "1a", 0.8389, 0.4804, 0.0116], ["B", "1a", 0.8614, 0.9582, 0.3486], ["O", "1a", 0, 0.7215, 0.1423], ["O", "1a", 0.0072, 0.1879, 0.2985], ["O", "1a", 0.0105, 0.701, 0.2976], ["O", "1a", 0.1843, 0.0297, 0.4107], ["O", "1a", 0.1979, 0.5389, 0.5634], ["O", "1a", 0.2043, 0.2634, 0.7195], ["O", "1a", 0.2068, 0.5687, 0.0318], ["O", "1a", 0.2081, 0.7584, 0.719], ["O", "1a", 0.2094, 0.0693, 0.8768], ["O", "1a", 0.2144, 0.2308, 0.2205], ["O", "1a", 0.2153, 0.273, 0.893], ["O", "1a", 0.2244, 0.2505, 0.0481], ["O", "1a", 0.2242, 0.735, 0.2226], ["O", "1a", 0.2254, 0.768, 0.8933], ["O", "1a", 0.2256, 0.7662, 0.0497], ["O", "1a", 0.2391, 0.735, 0.5465], ["O", "1a", 0.2398, 0.2351, 0.5467], ["O", "1a", 0.2416, 0.4859, 0.1728], ["O", "1a", 0.2447, 0.2201, 0.3927], ["O", "1a", 0.2468, 0.9201, 0.6258], ["O", "1a", 0.2545, 0.4376, 0.7924], ["O", "1a", 0.2555, 0.9848, 0.0178], ["O", "1a", 0.2571, 0.7049, 0.3931], ["O", "1a", 0.285, 0.3937, 0.311], ["O", "1a", 0.2996, 0.9064, 0.1613], ["O", "1a", 0.3532, 0.0625, 0.658], ["O", "1a", 0.3751, 0.5769, 0.8082], ["O", "1a", 0.3909, 0.0552, 0.1254], ["O", "1a", 0.3922, 0.9803, 0.5174], ["O", "1a", 0.4007, 0.4792, 0.6742], ["O", "1a", 0.4037, 0.5311, 0.2819], ["O", "1a", 0.4402, 0.8964, 0.3763], ["O", "1a", 0.4438, 0.3934, 0.5339], ["O", "1a", 0.452, 0.4222, 0.0659], ["O", "1a", 0.46, 0.2443, 0.972], ["O", "1a", 0.4625, 0.9301, 0.9092], ["O", "1a", 0.4704, 0.7326, 0.9692], ["O", "1a", 0.4804, 0.7574, 0.7976], ["O", "1a", 0.4844, 0.235, 0.7996], ["O", "1a", 0.4855, 0.713, 0.4713], ["O", "1a", 0.4882, 0.2256, 0.1429], ["O", "1a", 0.4914, 0.1917, 0.4707], ["O", "1a", 0.4961, 0.2211, 0.645], ["O", "1a", 0.4957, 0.7302, 0.6441], ["O", "1a", 0.5042, 0.1928, 0.2956], ["O", "1a", 0.5056, 0.7025, 0.1416], ["O", "1a", 0.51, 0.7018, 0.2974], ["O", "1a", 0.6881, 0.5491, 0.0326], ["O", "1a", 0.69, 0.071, 0.9044], ["O", "1a", 0.7025, 0.2645, 0.7218], ["O", "1a", 0.7059, 0.7716, 0.7191], ["O", "1a", 0.7174, 0.2304, 0.22], ["O", "1a", 0.7169, 0.267, 0.8955], ["O", "1a", 0.72, 0.0286, 0.382], ["O", "1a", 0.722, 0.5607, 0.5693], ["O", "1a", 0.7288, 0.2491, 0.05], ["O", "1a", 0.7309, 0.7604, 0.5451], ["O", "1a", 0.7321, 0.2351, 0.3921], ["O", "1a", 0.7324, 0.755, 0.8931], ["O", "1a", 0.7364, 0.2334, 0.5482], ["O", "1a", 0.7355, 0.7455, 0.0484], ["O", "1a", 0.7384, 0.7074, 0.2192], ["O", "1a", 0.7413, 0.0055, 0.7604], ["O", "1a", 0.7425, 0.7351, 0.3914], ["O", "1a", 0.745, 0.9058, 0.1601], ["O", "1a", 0.7489, 0.4701, 0.4306], ["O", "1a", 0.753, 0.4337, 0.8154], ["O", "1a", 0.7941, 0.3926, 0.2882], ["O", "1a", 0.806, 0.9188, 0.6212], ["O", "1a", 0.8453, 0.0487, 0.1197], ["O", "1a", 0.8631, 0.5754, 0.7892], ["O", "1a", 0.8957, 0.0671, 0.6572], ["O", "1a", 0.9011, 0.4884, 0.9285], ["O", "1a", 0.9014, 0.5335, 0.3259], ["O", "1a", 0.903, 0.9671, 0.2608], ["O", "1a", 0.9279, 0.4038, 0.0701], ["O", "1a", 0.9465, 0.9344, 0.8699], ["O", "1a", 0.9655, 0.4145, 0.534], ["O", "1a", 0.9684, 0.7486, 0.9699], ["O", "1a", 0.9691, 0.2234, 0.9701], ["O", "1a", 0.9747, 0.2181, 0.4702], ["O", "1a", 0.9746, 0.883, 0.3982], ["O", "1a", 0.9812, 0.247, 0.6426], ["O", "1a", 0.9853, 0.236, 0.7972], ["O", "1a", 0.9874, 0.6957, 0.471], ["O", "1a", 0.9923, 0.7348, 0.799], ["O", "1a", 0.9978, 0.714, 0.645], ["O", "1a", 0.9995, 0.2037, 0.1427]]}}, "measured": ["The calculation began from the structure of COD 4121298 (Journal of the American Chemical Society, 2013, doi:10.1021/ja410543w)."], "notes_on_the_results": {"notes": ["Relaxed Na₂Be₄(B₂O₅)(BO₃)₂: space group P1, 168 atoms in the primitive cell, 9.45 Å³ per atom, 2.52 g/cm³", "Neighbours: Na1 has 7 O (3 at 2.22 to 2.26 and 4 at 2.66 to 3.12 Å) and 2 Be at 2.97 and 3.02 Å [2 more O at 3.25 to 3.31 Å]. Na2 has 7 O at 2.33 to 3.06 Å and 1 Be at 2.93 Å [2 more O at 3.36 to 3.42 Å]. Na3 has 6 O (3 at 2.25 to 2.28 and 3 at 2.61 to 2.76 Å) [1 more O at 3.24 Å]. Na4 has 6 O (5 at 2.34 to 2.55 and 1 at 2.87 Å) [1 more O at 3.24 Å]. Na5 has 7 O (3 at 2.22 to 2.30 and 4 at 2.58 to 2.87 Å) [1 more O at 3.20 Å]. Na6 has 7 O (4 at 2.31 to 2.51 and 3 at 2.87 to 2.91 Å) [2 more O at 3.31 to 3.38 Å]. Na7 has 6 O (5 at 2.31 to 2.64 and 1 at 3.03 Å) and 1 Be at 3.03 Å [1 more O at 3.13 Å]. Na8 has 6 O at 2.25 to 2.55 Å [1 more O at 2.99 Å]. Na9 has 6 O at 2.26 to 2.69 Å [2 more O at 3.21 to 3.26 Å]. Na10 has 7 O at 2.32 to 3.02 Å [3 more O at 3.35 to 3.43 Å]. Na11 has 6 O (3 at 2.30 to 2.35 and 3 at 2.74 to 2.79 Å). Na12 has 5 O at 2.24 to 2.62 Å [1 more O at 2.82 Å]. Na13 has 6 O at 2.29 to 2.96 Å [2 more O at 3.07 to 3.15 Å]. Na14 has 8 O (3 at 2.22 to 2.24, 3 at 2.59 to 2.78 and 2 at 3.13 to 3.22 Å) and 2 Be at 2.94 and 3.13 Å [1 more O at 3.50 Å]. Na15 has 5 O (3 at 2.18 to 2.22 and 2 at 2.55 to 2.65 Å) [1 more O at 2.98 Å]. Na16 has 8 O (3 at 2.35 to 2.36 and 5 at 2.64 to 2.99 Å) and 1 Be at 2.98 Å [3 more O at 3.50 to 3.58 Å]. Be1 to Be32 have 4 O at 1.56 to 1.69 Å [BeO₄ tetrahedron, angles 104 to 118°]. B1 to B32 have 3 O at 1.35 to 1.41 Å. O1 to O3, O11, O12, O14, O17, O19, O23, O38, O40, O41, O43, O47, O51, O59 to O62, O64, O81, O83 and O88 have 1 B at 1.36 to 1.38 Å and 2 Be at 1.61 to 1.67 Å. O4, O25, O31, O36, O54, O55, O67, O69, O70 and O76 have 1 B at 1.35 to 1.36 Å, 1 Be at 1.58 to 1.59 Å and 2 Na (1 at 2.22 to 2.28 and 1 at 2.52 to 2.79 Å). O5, O9, O20, O28, O32, O34, O48, O65, O72, O74, O77, O78 and O82 have 1 B at 1.35 to 1.36 Å, 1 Be at 1.56 to 1.60 Å and 2 Na at 2.26 to 2.55 Å. O6, O8, O15, O16, O35, O37, O46, O50, O52, O53, O56 and O84 have 1 B at 1.36 to 1.38 Å, 2 Be at 1.62 to 1.67 Å and 1 Na at 2.82 to 3.13 Å. O7, O21, O26 and O33 have 1 B at 1.35 Å, 1 Be at 1.58 to 1.59 Å and 2 Na (1 at 2.22 to 2.26 and 1 at 2.87 to 3.03 Å). O10, O13, O39, O42, O44, O45, O57, O58, O79, O80 and O85 to O87 have 1 B at 1.37 to 1.38 Å, 2 Be at 1.62 to 1.69 Å and 1 Na at 2.46 to 2.74 Å. O18, O22, O29, O30, O63, O66, O73 and O75 have 2 B at 1.39 to 1.41 Å (127 to 137° apart) and 1 Na at 2.18 to 2.32 Å. O24 has 1 B at 1.37 Å, 1 Be at 1.60 Å and 3 Na (1 at 2.34, 1 at 2.62 and 1 at 2.76 Å). O27, O49 and O71 have 1 B at 1.36 to 1.37 Å, 1 Be at 1.59 to 1.60 Å and 3 Na (1 at 2.29 to 2.33 and 2 at 2.59 to 2.88 Å). O68 has 1 B at 1.36 Å, 1 Be at 1.60 Å and 2 Na at 2.36 and 2.64 Å. The shortest Be–Be distance is 2.72 Å, Na–B 2.72 Å, Na–Be 2.89 Å and Na–Na 3.29 Å.", "DFT ends in this structure both from the starting structure and from a learned potential's guess.", "Formation energy: −2.726 eV per atom, from bcc Na (space group Im-3m), hcp Be (space group P6_3/mmc), α-rhombohedral B (space group R-3m) and O₂ molecules.", "Magnetism: no moments survive from a start with parallel spins.", "Band gap (r²SCAN+rVV10): 5.58 eV, direct, at Γ."]}, "run_times": {"this_calculation": ["The learned potential PET-MAD, first guess at the structure, which DFT may not use (168 atoms): 5.6 min on 4 vCPUs (AMD EPYC).", "r²SCAN+rVV10 single point, 3 runs (168 atoms): from 77 s (8 k-points, spin-polarised) to 2.6 min (32 k-points) on 16 vCPUs, summing to 5.7 min.", "r²SCAN+rVV10 relaxation, 2 runs (168 atoms): 67 s (6 k-points, 4 steps) and 98 s (8 k-points, 6 steps) on 16 vCPUs.", "r²SCAN+rVV10 single point with band energies, 2 runs (168 atoms, 8 k-points): 66 s (bands at 7 k-points) and 2.7 min (bands at 44 k-points) on 16 vCPUs (AMD EPYC).", "Together these used 3.6 vCPU-hours."]}}